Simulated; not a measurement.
{"formula": "SrAu2SiTe4", "space_group": "I222", "property": "dielectric response", "method": {"name": "r²SCAN perturbation theory for the field, and r²SCAN+rVV10 finite displacements for the vibrations, at 0 K", "program": "dft", "known_error": "In our tests against measurements, in r²SCAN, electronic permittivities were typically 5% off (81 crystals)."}, "notes": ["The remaining notes are on the crystal's structure and ground state.", "The ground state's two gaps alone don't show whether spin–orbit coupling has inverted the bands.", "Without spin–orbit coupling, a narrow gap in r²SCAN+rVV10 of a compound of Sb, Te, Hg or Tl can be too wide as well as too narrow."], "caution": "Some of these results are doubtful; see the notes after them.", "structure": {"cell": {"a": 7.181, "b": 8.289, "c": 8.372}, "sites": [["Sr", "2a", 0, 0, 0], ["Au", "4h", 0.5, 0.3236, 0], ["Si", "2d", 0, 0.5, 0], ["Te", "8k", 0.2019, 0.3261, 0.1796]], "relaxed_in": "r²SCAN+rVV10", "starting_structure": "a calculated one from the Alexandria database"}, "values": {"static_permittivity": null, "electronic_permittivity": null, "ionic_permittivity": null, "refractive_index": null, "principal_refractive_indices": null, "birefringence": null, "reflectance_below_the_gap": null, "electronic_polarisability_Å3_per_formula_unit": null, "static_permittivity_tensor": null, "electronic_permittivity_tensor": null, "born_charges_e": null, "infrared_active_frequencies_cm-1": null, "permittivity_that_each_adds": null, "other_optical_frequencies_cm-1": null, "highest_polar_longitudinal_frequency_cm-1": null}, "ground_state": {"method": "r²SCAN+rVV10", "program": "dft", "energy_above_hull_meV_per_atom": 60, "magnetic_order": "none"}, "notes_on_the_results": {"notes": ["The numbers that follow are only as calculated, and are too unsure to count as results. In r²SCAN+rVV10 the least direct gap is only 0.20 eV, under our limit of 0.3 eV, below which the response to a field may not be converged.", "Electronic permittivity ε∞, with the ions held: 10.97 along a, 7.59 along b and 9.06 along c, with a mean of 9.21. Well below the gap and above the vibrations, the mean gives a refractive index of 3.034, and the birefringence is 0.557. The least direct gap is only 0.20 eV in r²SCAN+rVV10, whose gaps are usually too narrow, so the electronic permittivity and the figures that grow with it may be too large. In our tests r²SCAN's ε∞ was 7% above measurement in GaAs, but 29% in Cu₂O, whose band edge has d states.", "Born charges in e, as means over directions: Sr +2.77 (principal values +2.21, +2.92 and +3.18), Au +0.55 (principal values 0.00, +0.53 and +1.12), Si +2.11 (principal values +1.28, +2.12 and +2.94), Te −1.49 (principal values −2.01, −1.33 and −1.15).", "The static permittivity is too unsure to count as a result. A polar vibration, at 9 cm⁻¹, is too near zero to tell whether the crystal would distort, since for such a vibration a real frequency under 20 cm⁻¹ can't be told from an imaginary one. As calculated, the static permittivity would be 18.0 along a, 10.1 along b and 40.5 along c, with a mean of 22.9. The polar vibrations' mean frequency, weighted by what each adds and taken over inverse squares, is only roughly 11 cm⁻¹.", "Optical vibrations at Γ, without the longitudinal shift, run from 9 to 352 cm⁻¹, and number 21. The lowest optical vibration's kinetic energy is 35% Te, 34% Sr and 30% Au, and the highest one's 88% Si and 12% Te. With the field that a long polar wave brings, the highest frequency in any direction is 354 cm⁻¹.", "Spin–orbit coupling may invert the bands, and these values, which leave it out, could then be far off."]}, "run_times": {"this_property": ["r²SCAN+rVV10 finite-difference Γ-point phonons with their ground state, 2 runs (8 atoms): 78 s (192 k-points) and 11 min (9×9×9 k-mesh) on 16 vCPUs.", "r²SCAN DFPT permittivity and Born charges with their ground state (8 atoms, 192 k-points, further k-points of its own for the field's response): 56 s on 16 vCPUs (AMD EPYC).", "Together these used 3.6 vCPU-hours."]}}